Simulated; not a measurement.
{"formula": "Hf2Mn3Al", "space_group": "P6_3/mmc", "property": "plasma frequency and Fermi velocity", "method": {"name": "r²SCAN", "program": "The DFT code and BoltzTraP2 26.3.1", "known_error": "In our tests on 28 metals, its plasma frequencies missed the measured ones by 13% in the median and were mostly too high, most of all in the magnets Fe and FeSn, at 1.7 and 2.6 times the measured."}, "notes": ["BoltzTraP2 interpolated the bands from 193 irreducible k-points. The sums over the Fermi surface are at 300 K, without spin–orbit coupling. The plasma frequency is Drude's, unscreened. All electrons are taken to have one mean free path λ, which isn't calculated. Correlations that make electrons heavier are left out.", "These are the figures of the magnetic order that is given, and can change much with that order.", "The remaining notes are on the crystal's structure and ground state.", "r²SCAN can give a metal moments that are too large, or that the real one lacks, and can choose the wrong order.", "r²SCAN's large moments on Mn made several metals' volumes over 5% too large in our tests."], "caution": "The crystal's structure or ground state is in some doubt; see the notes after the results.", "structure": {"cell": {"a": 5.18, "c": 8.391}, "sites": [["Hf", "4f", "1/3", "2/3", 0.067], ["Mn", "6h", 0.8281, 0.6562, 0.25], ["Al", "2a", 0, 0, 0]], "relaxed_in": "r²SCAN", "starting_structure": "a calculated one from the Open Quantum Materials Database"}, "values": {"plasma_frequency_eV": 2.02, "rms_fermi_velocity_1e5_m_per_s": 2.11, "resistivity_times_mean_free_path_1e-16_ohm_m2": 26.8, "lowest_plasma_frequency_eV": 2.0, "highest_plasma_frequency_eV": 2.07, "resistivity_times_mean_free_path_along_best_axis_1e-16_ohm_m2": 24.1, "resistivity_times_mean_free_path_along_worst_axis_1e-16_ohm_m2": 28.3}, "ground_state": {"method": "r²SCAN", "program": "dft", "energy_above_hull_meV_per_atom": 2, "magnetic_order": "antiferromagnetic"}, "notes_on_the_results": {"notes": ["The plasma frequency is 2.00 eV in the ab plane and 2.07 along c, with a root mean square of 2.02. On their own k-mesh, these sums have 0.57 states per eV and atom at the Fermi level.", "The resistivity times λ is 28.3 × 10⁻¹⁶ Ω m² in the ab plane and 24.1 along c, with a harmonic mean of 26.8.", "The remaining notes are on the crystal's structure and ground state.", "A non-collinear magnetic order, of which none was calculated, is likely to be lower.", "In its magnetic order, a distortion strains the crystal by up to 1.9% and shifts atoms by up to 0.03 Å, which is averaged out in the structure that is given."]}, "run_times": {"this_property": ["r²SCAN single point with band energies, 3 runs (12 atoms, 500 k-points, spin-polarised): from 45 s (bands at 78 k-points) to 88 s (bands at 320 k-points) on 16 vCPUs (AMD EPYC), summing to 3.3 min.", "BoltzTraP2, band interpolation and Boltzmann transport, 2 runs (12 atoms): 4 s (16 bands, 78 irreducible k-points) and 4 s (18 bands, 193 irreducible k-points) on 4 vCPUs (AMD EPYC).", "Together these used 53 vCPU-minutes."]}}